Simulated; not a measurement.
{"material": "amorphous SiO₂/largely crystalline HfO₂ with an oxide layer of 50% Be and 50% Cs", "family": "dipole layers between amorphous silica and largely crystalline hafnia", "design": {"dopant": "Cs", "codopant": "Be", "share": 50}, "added_cations_1e14_per_cm2": {"Be": 3.63, "Cs": 3.63}, "method": "Learned potentials made this structure. NEP89 quenched the two films, and PET-MAD relaxed them, and then, with every mass set to 25 u, melted the middle of the stack at 5000 K, held it at 3200 K for 4.5 ps, cooled it to 1400 K in 9 ps and then to 100 K, and relaxed it. r²SCAN at 500 eV (PAW, Γ point, dipole correction) then relaxed it for up to 12 steps, towards 0.12 eV/Å. Atoms tagged 0 stayed where the potentials put them, and those tagged 2 moved as one body. The undoped stacks' and crystalline oxides' values were calculated beforehand in the DFT code, with the same PAW files. A threshold shift is the vacuum step of a blank, which is the same stack with a layer of HfO₂, less this stack's.", "check_against_measurements": "This method missed its check: for six elements, differences between mean shifts were 0.32 V off, where 0.25 was allowed and predicting no change gives 0.44. That supports a large change's direction, and not its size. The other quantities are unchecked. No measured shift was compared for Be. No measured shift was compared for Cs.", "limits": "There is no silicon channel, gate metal or fixed charge, and the layer was put at the interface by hand. The potentials have no explicit long-range electrostatics. PET-MAD's energies favour large dipoles more than r²SCAN's do, so it probably exaggerates differences between layers. The slab's free faces can set its gap. The melt's height is fixed by an assumed volume for each oxide, which the added thickness mostly repeats.", "note": "This is one small glass. Its step scatters from glass to glass by 0.6 to 1.2 V, depending on the layer, so only the mean of many is a prediction. A state's shares are as the DFT code divides it among the atoms, and another division would give other shares.", "zero_of_the_shifts": "The blank only adds HfO₂ to HfO₂, which should shift nothing, yet its vacuum step lies 0.26 ± 0.05 V from that of the stack with no layer, for an unknown cause. So the zero of these shifts is unsure by about that much, and those from the blank were mostly more negative than the measured ones.", "threshold_shift_of_all_cells_V": {"mean": -1.373, "standard_error": 0.101, "cells": 124, "mean_from_the_stack_with_no_layer": -1.105}, "r2SCAN": {"vacuum_step_hafnia_less_silica_eV": -1.177, "slab_gap_eV": 4.19, "highest_filled_state_shares": {"O": 0.95, "Si": 0.0, "Hf": 0.05, "Be": 0.0, "Cs": 0.0}, "lowest_empty_state_shares": {"O": 0.46, "Si": 0.02, "Hf": 0.27, "Be": 0.02, "Cs": 0.24}, "threshold_shift_V": -0.323, "largest_force_left_eV_per_angstrom": 0.088, "dopants": {"Be": {"effective_coordination_number": 2.96, "oxygen_bond_angstrom": 1.525, "share_of_its_oxygens_on_Si": 0.7, "share_of_its_oxygens_on_Hf": 0.3}, "Cs": {"effective_coordination_number": 5.94, "oxygen_bond_angstrom": 3.169, "share_of_its_oxygens_on_Si": 0.62, "share_of_its_oxygens_on_Hf": 0.46}}, "Si_O_Si_bridges": 43, "oxygens_on_one_Si": 10, "O_O_bonds": 0}, "structure_from_the_learned_potentials": {"cell_angstrom": [10.5, 10.5, 29.0], "elements": "O Si O O O O Si O O O Si O O O Si O O Si O Si O Si O O O Si O Si Si O Si Si O O O O Si O O O O O Si O O O O O Si Si Si Si O O O O O O O O Si O O Si Si Si O O Si O Si O O Hf O Hf Hf Hf Hf O Hf O Hf Hf O O Hf O Hf O Hf O Hf O O Hf O O O Hf O Hf O O O O O O O O O O Hf O O O O O O O O O O O Hf Hf Hf O Hf O O Hf O O O O Hf O Hf O Hf O O O Be Cs Cs O Cs O O O Be Cs Be O O Be", "tags": "01010000100110100100010101110100001000111101111011010101101111101001001111221122122112121211222211111221222112212122211112221221111212111222212111111111111111", "positions_angstrom": [[2.121, 7.28, 5.203], [6.496, 9.038, 9.815], [10.264, 1.556, 7.938], [6.26, 8.783, 15.413], [2.691, 8.242, 7.692], [8.355, 8.876, 6.758], [4.831, 10.38, 6.087], [0.05, 10.174, 5.977], [7.455, 0.409, 16.387], [6.27, 8.581, 8.326], [0.687, 0.964, 6.714], [2.955, 9.686, 11.916], [1.43, 2.778, 9.904], [10.127, 7.461, 5.574], [0.585, 7.034, 11.194], [0.096, 8.623, 7.99], [5.405, 4.219, 6.353], [5.097, 5.263, 10.189], [1.073, 3.748, 7.543], [0.381, 2.865, 8.697], [3.674, 9.359, 5.508], [9.541, 4.331, 10.693], [3.021, 3.514, 5.68], [7.84, 8.227, 10.308], [0.8, 4.905, 5.219], [6.817, 3.518, 11.618], [6.728, 4.415, 13.004], [6.111, 9.991, 16.437], [0.868, 6.426, 5.787], [5.523, 3.722, 10.659], [1.425, 3.586, 5.968], [3.498, 0.993, 8.309], [4.831, 1.484, 5.613], [4.603, 10.494, 7.679], [6.869, 0.11, 10.135], [6.742, 6.724, 6.596], [9.913, 8.779, 6.528], [4.023, 2.496, 7.912], [3.269, 0.77, 9.856], [10.094, 5.831, 10.781], [1.63, 1.346, 12.06], [7.975, 4.359, 10.912], [6.857, 8.356, 6.84], [3.6, 5.55, 10.76], [1.643, 6.507, 12.302], [9.63, 3.717, 9.224], [6.007, 6.184, 11.217], [1.055, 6.288, 7.406], [2.853, 5.39, 12.218], [6.666, 6.053, 12.696], [1.317, 7.613, 8.296], [8.49, 8.355, 11.767], [0.813, 2.128, 5.565], [10.114, 8.215, 11.799], [2.126, 0.716, 7.457], [5.447, 0.208, 12.386], [2.25, 3.882, 12.223], [6.137, 9.443, 5.844], [7.262, 2.002, 11.986], [1.411, 7.461, 9.889], [4.491, 9.369, 12.049], [10.261, 3.37, 11.802], [3.676, 5.474, 13.578], [5.452, 5.758, 6.966], [6.903, 0.434, 11.728], [3.242, 7.932, 6.175], [4.287, 6.706, 6.36], [5.196, 8.72, 10.715], [4.372, 2.923, 6.368], [5.309, 5.519, 8.573], [1.287, 2.785, 11.523], [5.984, 6.501, 14.098], [0.778, 2.034, 19.981], [7.998, 5.792, 18.339], [2.532, 3.421, 21.776], [4.282, 4.835, 22.262], [4.191, 5.746, 18.372], [9.539, 3.161, 19.649], [4.282, 10.082, 22.275], [6.036, 5.947, 21.981], [6.074, 8.238, 19.666], [9.531, 3.417, 21.78], [0.782, 4.832, 22.262], [2.548, 8.389, 19.642], [2.431, 4.493, 18.128], [2.532, 0.695, 21.979], [9.562, 8.411, 19.668], [4.281, 8.708, 23.747], [0.768, 0.568, 18.588], [7.778, 3.46, 23.734], [4.126, 0.575, 18.437], [4.179, 2.042, 19.924], [9.533, 2.166, 23.364], [2.531, 8.669, 21.792], [4.278, 3.463, 23.732], [0.783, 10.081, 22.275], [5.632, 4.136, 17.983], [7.882, 7.29, 19.87], [2.451, 1.738, 18.058], [0.829, 5.806, 18.562], [4.636, 0.176, 16.433], [7.784, 4.833, 22.265], [0.781, 6.267, 23.792], [7.806, 9.803, 20.101], [4.282, 1.024, 23.792], [6.029, 3.423, 21.778], [6.029, 8.67, 21.792], [0.799, 4.574, 20.166], [4.233, 4.581, 20.098], [0.782, 1.023, 23.794], [0.785, 3.461, 23.732], [7.76, 4.544, 19.978], [2.532, 7.414, 23.371], [2.481, 6.994, 18.017], [7.787, 6.267, 23.795], [9.532, 0.69, 21.984], [6.034, 0.695, 21.981], [0.808, 7.281, 19.963], [6.065, 6.678, 18.287], [4.65, 5.502, 16.149], [0.779, 9.819, 20.171], [9.533, 5.945, 21.977], [9.53, 8.666, 21.79], [4.282, 6.268, 23.791], [5.983, 3.067, 19.65], [7.78, 10.08, 22.277], [6.032, 2.171, 23.362], [9.726, 4.49, 18.136], [2.512, 3.173, 19.661], [6.0, 1.454, 18.382], [9.639, 9.747, 18.145], [2.533, 2.171, 23.361], [4.3, 9.782, 20.027], [2.531, 5.947, 21.976], [7.498, 5.218, 16.501], [2.396, 9.743, 18.139], [7.885, 0.56, 18.459], [7.782, 1.022, 23.797], [9.534, 7.413, 23.371], [0.782, 8.708, 23.747], [6.034, 7.416, 23.373], [6.245, 9.414, 18.01], [7.777, 8.707, 23.748], [4.239, 7.264, 19.838], [5.707, 8.034, 14.275], [3.381, 2.571, 14.913], [8.78, 2.928, 15.212], [4.656, 8.419, 13.314], [9.095, 8.337, 15.419], [7.948, 7.096, 12.687], [9.6, 1.74, 18.067], [7.839, 2.059, 19.881], [4.689, 5.772, 14.654], [2.563, 8.495, 15.266], [6.024, 4.953, 16.685], [7.999, 9.829, 12.371], [9.659, 7.005, 18.029], [2.555, 0.445, 11.168]]}, "structure_after_r2SCAN": {"cell_angstrom": [10.5, 10.5, 29.0], "elements": "O Si O O O O Si O O O Si O O O Si O O Si O Si O Si O O O Si O Si Si O Si Si O O O O Si O O O O O Si O O O O O Si Si Si Si O O O O O O O O Si O O Si Si Si O O Si O Si O O Hf O Hf Hf Hf Hf O Hf O Hf Hf O O Hf O Hf O Hf O Hf O O Hf O O O Hf O Hf O O O O O O O O O O Hf O O O O O O O O O O O Hf Hf Hf O Hf O O Hf O O O O Hf O Hf O Hf O O O Be Cs Cs O Cs O O O Be Cs Be O O Be", "tags": "01010000100110100100010101110100001000111101111011010101101111101001001111221122122112121211222211111221222112212122211112221221111212111222212111111111111111", "positions_angstrom": [[2.121, 7.28, 5.203], [6.52, 9.002, 9.816], [10.264, 1.556, 7.938], [6.396, 8.742, 15.289], [2.691, 8.242, 7.692], [8.355, 8.876, 6.758], [4.831, 10.38, 6.087], [0.05, 10.174, 5.977], [7.583, 0.384, 16.226], [6.27, 8.581, 8.326], [0.687, 0.964, 6.714], [2.979, 9.673, 11.902], [1.421, 2.773, 9.906], [10.127, 7.461, 5.574], [0.603, 6.994, 11.198], [0.096, 8.623, 7.99], [5.405, 4.219, 6.353], [5.076, 5.2, 10.167], [1.073, 3.748, 7.543], [0.381, 2.865, 8.697], [3.674, 9.359, 5.508], [9.53, 4.287, 10.691], [3.021, 3.514, 5.68], [7.866, 8.178, 10.275], [0.8, 4.905, 5.219], [6.818, 3.462, 11.58], [6.713, 4.35, 12.966], [6.236, 9.974, 16.278], [0.868, 6.426, 5.787], [5.526, 3.659, 10.617], [1.425, 3.586, 5.968], [3.498, 0.993, 8.309], [4.831, 1.484, 5.613], [4.603, 10.494, 7.679], [6.894, 0.071, 10.124], [6.742, 6.724, 6.596], [9.913, 8.779, 6.528], [4.023, 2.496, 7.912], [3.274, 0.776, 9.856], [10.132, 5.762, 10.833], [1.611, 1.301, 12.043], [7.962, 4.338, 10.886], [6.857, 8.356, 6.84], [3.566, 5.438, 10.722], [1.686, 6.497, 12.294], [9.63, 3.724, 9.204], [5.967, 6.131, 11.193], [1.055, 6.288, 7.406], [2.844, 5.328, 12.194], [6.67, 5.987, 12.645], [1.317, 7.613, 8.296], [8.501, 8.296, 11.741], [0.813, 2.128, 5.565], [10.127, 8.171, 11.796], [2.126, 0.716, 7.457], [5.466, 0.181, 12.374], [2.164, 3.859, 12.245], [6.137, 9.443, 5.844], [7.284, 1.957, 11.955], [1.402, 7.429, 9.881], [4.512, 9.342, 12.044], [10.203, 3.269, 11.779], [3.713, 5.386, 13.52], [5.452, 5.758, 6.966], [6.927, 0.386, 11.718], [3.242, 7.932, 6.175], [4.287, 6.706, 6.36], [5.228, 8.684, 10.723], [4.372, 2.923, 6.368], [5.309, 5.519, 8.573], [1.25, 2.739, 11.521], [5.996, 6.46, 14.03], [0.916, 1.984, 19.822], [8.111, 5.758, 18.2], [2.666, 3.367, 21.611], [4.416, 4.781, 22.096], [4.311, 5.722, 18.223], [9.675, 3.118, 19.488], [4.416, 10.028, 22.11], [6.17, 5.893, 21.816], [6.191, 8.21, 19.505], [9.665, 3.363, 21.615], [0.916, 4.779, 22.096], [2.672, 8.348, 19.483], [2.563, 4.461, 17.972], [2.666, 0.641, 21.814], [9.687, 8.371, 19.505], [4.415, 8.654, 23.582], [0.908, 0.535, 18.437], [7.912, 3.406, 23.569], [4.281, 0.537, 18.284], [4.318, 1.995, 19.752], [9.667, 2.112, 23.198], [2.665, 8.615, 21.626], [4.412, 3.409, 23.567], [0.917, 10.027, 22.11], [5.868, 4.161, 17.84], [8.002, 7.25, 19.711], [2.591, 1.704, 17.885], [0.951, 5.772, 18.414], [4.764, 0.165, 16.254], [7.918, 4.779, 22.1], [0.915, 6.213, 23.627], [7.935, 9.76, 19.927], [4.416, 0.97, 23.627], [6.163, 3.369, 21.612], [6.163, 8.616, 21.627], [0.929, 4.522, 19.996], [4.373, 4.525, 19.926], [0.916, 0.969, 23.628], [0.919, 3.408, 23.567], [7.896, 4.5, 19.84], [2.666, 7.36, 23.206], [2.598, 6.967, 17.861], [7.921, 6.213, 23.63], [9.666, 0.636, 21.819], [6.168, 0.641, 21.816], [0.934, 7.232, 19.814], [6.183, 6.686, 18.116], [4.743, 5.474, 16.063], [0.912, 9.77, 20.001], [9.667, 5.891, 21.812], [9.664, 8.612, 21.625], [4.416, 6.214, 23.626], [6.13, 3.04, 19.489], [7.914, 10.026, 22.112], [6.166, 2.117, 23.197], [9.834, 4.458, 17.978], [2.651, 3.127, 19.492], [6.142, 1.455, 18.208], [9.776, 9.71, 17.98], [2.667, 2.118, 23.196], [4.438, 9.735, 19.87], [2.665, 5.893, 21.811], [7.64, 5.316, 16.308], [2.54, 9.715, 17.988], [8.021, 0.531, 18.293], [7.916, 0.968, 23.632], [9.668, 7.359, 23.206], [0.916, 8.654, 23.582], [6.168, 7.362, 23.208], [6.333, 9.424, 17.861], [7.911, 8.653, 23.583], [4.358, 7.219, 19.69], [5.747, 7.982, 14.219], [3.562, 2.519, 14.823], [8.894, 2.955, 15.136], [4.66, 8.392, 13.309], [9.16, 8.164, 15.312], [7.966, 7.008, 12.618], [9.741, 1.709, 17.903], [7.981, 2.013, 19.721], [4.718, 5.732, 14.579], [2.512, 8.657, 15.117], [6.176, 5.029, 16.553], [8.004, 9.762, 12.352], [9.78, 6.968, 17.887], [2.563, 0.424, 11.157]]}, "run_times": ["melt and quench of 2 cells with the learned potential PET-MAD, 64 runs (158 atoms): 2,095 to 4,221 s each on 4 vCPUs (AMD EPYC, Intel Xeon).", "r²SCAN relaxation, 125 runs (158 atoms): 93 to 1,151 s each on 16 vCPUs (AMD EPYC, Intel Xeon).", "HSE06 single point, 4 runs (158 atoms): 336 to 896 s each on 16 vCPUs (AMD EPYC, Intel Xeon)."]}